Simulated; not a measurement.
{"title": "Diffusion of Cu through RhAl, by Rh vacancies", "series": ["Cu in intermetallic compounds, on a host atom's site", "Guests in RhAl, on the Rh site"], "method": "Plane-wave PAW DFT in our DFT code, in a neutral periodic cell of the ideal crystal, of fixed size, at 0 K, with no zero-point energy or spin–orbit coupling. The learned potential PET-OMat-S 1.0 proposed starting structures, and gives none of the values. r²SCAN relaxed them with quicker settings: a 2×2×2 k-mesh, a smearing of 0.2 eV, coarser grids, larger cores for a host's late metals, and plane waves that fade out around 390 eV. r²SCAN's energies are single points at those structures, on a 8×8×8 mesh (interpolated from a coarser one) with that cutoff at 450 eV and a search for lower electronic and magnetic states, and are extrapolated from a smearing of 0.1 eV to none. PBEsol, RPBE and optB86b-vdW gave single points on the coarse mesh, with spin only where r²SCAN has moments and with those structures stretched to each one's own lattice, and take r²SCAN's correction for the mesh.", "search": "The potential found 5 forms and tried 25 paths between them. r²SCAN then made 6 relaxations, screened the saddles that could matter by single points, and made 3 climbing-image elastic bands, from bent starts. No saddle's vibrations were calculated. The search allows one vacancy, within 5.4 Å of the guest, and at most one host atom on a wrong site, so it leaves out clusters of vacancies. This is diffusion through the perfect lattice, while in a real film grain boundaries are often much faster.", "definitions": "The migration barrier is the highest saddle of the lowest path found on which the guest can travel without end, over the defect's lowest form. The pair has to travel as a whole, so the vacancy must also get round the guest, or leave it and come back. A binding energy is positive where the two attract. The activation energies are the highest saddle over the lone guest on its site, with and without the cost of making the vacancy, and hold at low temperature while few guests are paired. But where a vacancy costs less than the binding energy, most guests on these sites are paired in equilibrium, so the one with equilibrium vacancies counts from the pair, and equals the migration barrier. Clusters aren't allowed for. A guest that prefers another sort of site has to pay that difference too. A removed host atom goes to a reservoir at either of two limits. Each is where the host meets that pure element (face-centred cubic Rh; face-centred cubic Al) or, if that comes first, where the other element's vacancies cost nothing. Each method has its own limits, which are named as in r²SCAN. These are outer bounds, which ignore antisites, the host's other compounds and any that the guest would form. A relaxation volume is by how much the defect would swell a free crystal, and directions are on the conventional cell's three axes.", "known_errors": "Against measurements, the main method's activation energies with equilibrium vacancies, taken at a pure element's chemical potential or midway between the two and not at these records' narrower limits, were 51% off on average (2.25 eV, and at worst 101% too high, for Mo in MoSi₂) for 10 cases in TiC, ZrC, NbC, NiAl, MoSi₂, TiSi₂, CoSi₂ and TiN, and 9 were too high. That misses our mark for the values. The other functionals erred alike. The cell's size and the search's limits explain a part. The rest, which wasn't tested, is probably that real samples are off stoichiometry, and diffuse by clusters of defects or along boundaries. So diffusion in a real film may be many decades faster. The barrier wasn't checked apart from the other terms. In tests, a final mesh 1.6 times as dense moved 9 barriers by 0.01 eV on average (0.4% of their size, and 0.03 eV at most), and 21 vacancies' formation energies by 0.03 eV on average (1.4% of their size, and 0.13 eV at most). Cells of twice the size moved 14 barriers by 0.09 eV on average (3.0% of their size, and 0.39 eV at most), and 12 vacancies' formation energies by 0.07 eV on average (2.3% of their size, and 0.29 eV at most). VASP in our DFT code's place moved 7 barriers by 0.01 eV on average (0.3% of their size, and 0.02 eV at most), and 4 vacancies' formation energies by 0.01 eV on average (0.3% of their size, and 0.02 eV at most). The search can miss a lower path or form. Of 53 routes that a test searched again, twice as hard and with other potentials, 4 ended with a saddle or a resting form over 0.1 eV lower, and 2 with one that much higher, by up to 23% of the barrier. Binding energies are less sure in proportion. The denser mesh moved 7 of them by 0.03 eV on average (9% of their size, and 0.06 eV at most), and the larger cells moved 10 by 0.04 eV (10%, and 0.14 eV at most).", "doubts": ["Some of these results are doubtful; see the notes after them."], "host": {"name": "RhAl", "structure": "CsCl type", "space_group": "Pm-3m (221)", "r²SCAN lattice constants, Å": [2.979, 2.979, 2.979], "r²SCAN bulk modulus, GPa": 213, "supercell": "108 sites, at least 12.64 Å from their images", "formation energy, eV per atom": {"r²SCAN": -1.16, "PBEsol": -1.09, "RPBE": -1.06, "optB86b-vdW": -1.07}, "r²SCAN mean Bader charges, e": {"Rh": -2.15, "Al": 2.15}, "r²SCAN chemical potentials, in eV from the pure elements'": {"Rh-rich (where Al vacancies cost nothing)": {"Rh": -0.2, "Al": -2.13}, "Al-rich (where Rh vacancies cost nothing)": {"Rh": -1.98, "Al": -0.34}}}, "values": {"migration barrier, eV": {"r²SCAN": 3.54, "PBEsol": 3.46, "RPBE": 3.12, "optB86b-vdW": 3.28}, "vacancy's formation energy, eV": {"against pure Rh": {"r²SCAN": 1.98, "PBEsol": 1.94, "RPBE": 1.82, "optB86b-vdW": 1.85}, "Rh-rich (where Al vacancies cost nothing)": {"r²SCAN": 1.78, "PBEsol": 1.94, "RPBE": 1.59, "optB86b-vdW": 1.73}, "Al-rich (where Rh vacancies cost nothing)": {"r²SCAN": 0.0, "PBEsol": 0.0, "RPBE": 0.0, "optB86b-vdW": 0.0}}, "activation energy with equilibrium vacancies, eV": {"Rh-rich (where Al vacancies cost nothing)": {"r²SCAN": 5.25, "PBEsol": 5.33, "RPBE": 4.64, "optB86b-vdW": 4.95}, "Al-rich (where Rh vacancies cost nothing)": {"r²SCAN": 3.54, "PBEsol": 3.46, "RPBE": 3.12, "optB86b-vdW": 3.28}}, "binding energy of the lowest pair, eV": {"r²SCAN": 0.07, "PBEsol": 0.07, "RPBE": 0.07, "optB86b-vdW": 0.07}, "activation energy at a fixed concentration of vacancies, eV": {"r²SCAN": 3.47, "PBEsol": 3.39, "RPBE": 3.06, "optB86b-vdW": 3.22}, "r²SCAN binding energy of a pair 5.16 Å apart, partly with the quicker settings, eV": 0.0, "the path's highest hop that moves the guest": {"in which": "the guest moves 3.05 Å", "its top over the lowest pair, eV": {"r²SCAN": 2.47, "PBEsol": 2.37, "RPBE": 2.11, "optB86b-vdW": 2.19}}, "directions": "That barrier is for travel in all three dimensions.", "agreement": "r²SCAN, PBEsol, RPBE and optB86b-vdW put the migration barrier from 3.12 to 3.54 eV, a spread of 12% of r²SCAN's value."}, "rates": {"about": "Each is log₁₀ of a rate in s⁻¹, as ν exp(−E/kT) with that functional's energy. ν is 4.1 THz, the frequency in a sine-shaped well of the limiting hop's r²SCAN height, length and mass. That leaves out the entropy and the number of equivalent hops, which can add two or more decades, and an error of 0.1 eV is 0.75 decades at 400 °C.", "one pair's passages over the highest saddle": {"100 °C": {"r²SCAN": -35.2, "PBEsol": -34.1, "RPBE": -29.5, "optB86b-vdW": -31.7}, "400 °C": {"r²SCAN": -13.9, "PBEsol": -13.3, "RPBE": -10.8, "optB86b-vdW": -11.9}, "800 °C": {"r²SCAN": -4.0, "PBEsol": -3.6, "RPBE": -2.0, "optB86b-vdW": -2.8}}}, "the lowest form, in r²SCAN": {"form": "The guest is on a site of Rh, 0.06 Å from its centre. Empty site: Rh (4.2 Å from the guest).", "guest's nearest atoms' distances, Å": {"Al": [2.57, 2.57, 2.57, 2.57, 2.57, 2.57, 2.61, 2.61], "Rh": [2.94, 2.95, 2.97, 2.97, 3.02, 3.02]}, "guest's Bader charge, e": -0.81, "guest's Bader volume, Å³": 15.1, "guest's moment, μB": 0.0, "relaxation volume, Å³": -4.2, "atoms around the guest (x y z from it, Å)": "Al 1.51 -1.42 1.51; Al 1.45 1.48 -1.52; Al 1.51 1.42 1.51; Al 1.45 -1.48 -1.52; Al -1.52 1.48 1.45; Al -1.52 -1.48 1.45; Al -1.52 1.48 -1.52; Al -1.52 -1.48 -1.52; Rh -0.08 0.00 2.94; Rh 2.94 0.00 -0.08; Rh -0.04 -2.97 -0.04; Rh -0.04 2.97 -0.04; Rh -0.04 0.00 -3.02; Rh -3.02 0.00 -0.04"}, "the highest saddle, in r²SCAN": {"on a hop in which": "an atom of Rh moves 3.05 Å", "that atom's nearest atoms' distances, Å": {"Al": [2.32, 2.32, 2.32, 2.33]}, "guest's nearest atoms' distances, Å": {"Al": [2.55, 2.55, 2.57, 2.57, 2.58, 2.58, 2.59, 2.59], "Rh": [2.92, 2.92, 2.96, 3.01, 3.01]}, "guest's Bader charge, e": -0.98, "guest's Bader volume, Å³": 16.1, "guest's moment, μB": 0.0, "relaxation volume, Å³": 2.3, "atoms around the guest (x y z from it, Å)": "Al 1.49 -1.49 -1.44; Al 1.49 1.49 -1.44; Al -1.49 -1.50 -1.46; Al -1.49 1.50 -1.46; Al 1.43 -1.45 1.59; Al 1.43 1.45 1.59; Al -1.48 -1.63 1.37; Al -1.48 1.63 1.38; Rh 0.00 0.00 -2.92; Rh 2.92 0.00 0.07; Rh -2.96 0.00 0.05; Rh 0.02 3.01 0.02; Rh 0.02 -3.01 0.02; Rh -1.48 -0.01 3.04"}, "path": {"about": "Energies here are r²SCAN's with the quicker settings, over form A, which is the lowest with the final ones. These hops can be repeated without end, and each round advances the guest by 1.72 Å along [1 1 -1] on average.", "forms": {"A": {"energy, eV": 0.0, "form": "The guest is on a site of Rh, 0.06 Å from its centre. Empty site: Rh (4.2 Å from the guest)."}, "B": {"energy, eV": 0.03, "form": "The guest is on a site of Rh, 0.04 Å from its centre. Empty site: Rh (3.0 Å from the guest)."}}, "hops": [{"from": "A", "to": "B", "in which": "an atom of Rh moves 3.05 Å", "top, eV": 3.41}, {"from": "B", "to": "B", "in which": "the guest moves 3.05 Å", "top, eV": 2.43}, {"from": "B", "to": "A", "in which": "an atom of Rh moves 3.05 Å", "top, eV": 3.41}]}, "notes_on_the_results": {"doubts": ["A host atom's hop limits the path, and atoms can take wrong sites well under its top. Cycles with two host atoms on wrong sites weren't tried, so the barrier is an upper bound."]}, "run_times": ["r²SCAN relaxation of the perfect supercell, in our DFT code (108 atoms): 87 s on 16 vCPUs (AMD EPYC).", "r²SCAN single points at the full cutoff, on the fine mesh with a search for lower electronic states, and on the coarse mesh, in our DFT code, 7 runs (107 to 108 atoms): 43 to 49 s each on one H100.", "single points in PBEsol, RPBE, optB86b-vdW, in our DFT code, 4 runs (107 to 108 atoms): 11 to 21 s each on one H100.", "relaxations of a reference crystal or molecule in each functional, in our DFT code, 8 runs (1 to 2 atoms): 5 to 16 s each on 8 vCPUs (AMD EPYC).", "a search for forms and paths with the learned potential PET-OMat-S 1.0, which only proposes structures (107 atoms): 231 s on 8 vCPUs (AMD EPYC).", "a stretch of the search for the lowest path, which is many r²SCAN relaxations and elastic bands, in our DFT code (107 atoms): 53 s on one H100.", "a search for single sites' forms with the learned potential PET-OMat-S 1.0, which only proposes structures, 2 runs (107 to 108 atoms): 49 to 233 s each on 4 vCPUs (AMD EPYC).", "r²SCAN relaxations of one site, in our DFT code, 2 runs (107 to 108 atoms): 32 to 49 s each on 8 vCPUs (AMD EPYC)."]}